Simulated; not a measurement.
{"formula": "KCeCdBr6", "space_group": "P-31c", "property": "refractive index and optical absorption", "method": {"name": "r²SCAN+U by independent particles, moved to HSE06's gap, without excitons, local fields, phonons or spin–orbit coupling", "program": "dft", "known_error": "We have no test on magnets, and in our tests on 54 other crystals with direct gaps over 1.2 eV, it missed the refractive index measured below the gap by 3% on average."}, "notes": ["In a magnet one shift for all transitions is crude, and those within an ion's own shell, which colour many such crystals, are missing. r²SCAN+U misplaces the f levels of Ce, so the transitions from or to them are unreliable.", "Spin–orbit coupling, which is left out, splits a partly filled f shell, and may change the gap and this spectrum markedly.", "The onsets share the error of HSE06's gap. We have no test on such magnets, and in our tests on 44 magnetic insulators of 3d metals HSE06 missed the measured gap by 0.7 eV on average.", "The remaining notes are on the crystal's structure and ground state.", "In our tests on UO₂, CeO₂ and CeF₃, the gap in r²SCAN+U was about 1 to 3 eV too narrow (against the measured gaps in Chen and Kaltsoyannis, J. Phys. Chem. C 126, 11426, 2022; Lukens et al., Chemical Science, 2023; and Itoh et al., Journal of Luminescence, 2009).", "r²SCAN+U can choose the wrong magnetic order, or give one to a crystal that really has none."], "caution": "Some of these results are doubtful; see the notes after them.", "values": {"refractive_index_at_long_wavelengths": 1.7, "electronic_permittivity": 2.88, "refractive_index_at_589_nm": 1.72, "refractive_index_at_589_nm_by_polarisation": {"across c": 1.73, "along c": 1.7}, "birefringence_at_long_wavelengths": 0.022, "birefringence_at_589_nm": 0.025, "abbe_number": 40, "onset_of_direct_absorption_at_1_per_μm_eV": 5.64, "onset_above_band_gap_eV": 1.39, "onset_of_direct_absorption_at_10_per_μm_eV": 6.37, "direct_absorption_at_589_nm_per_μm": 0, "efficiency_of_an_ideal_solar_cell_0.5_μm_thick_by_direct_absorption_percent": 0.0}, "structure": {"cell": {"a": 7.365, "c": 14.228}, "sites": [["K", "2b", 0, 0, 0], ["Ce", "2c", "1/3", "2/3", 0.25], ["Cd", "2d", "2/3", "1/3", 0.25], ["Br", "12i", 0.014, 0.372, 0.6348]], "relaxed_in": "r²SCAN+U (U = 1 eV on Ce)", "starting_structure": "a calculated one from the Alexandria database"}, "ground_state": {"method": "r²SCAN+U", "program": "dft", "energy_above_hull_meV_per_atom": 33, "magnetic_order": "ferromagnetic", "kind_of_order_is_decided_in_this_method": false}, "notes_on_the_results": {"notes": ["Every transition is moved up by 2.12 eV, which makes the least direct gap 4.26 eV, as in HSE06. That is also its band gap, to within 0.02 eV.", "The transition across r²SCAN+U's least direct gap, at M, is forbidden or nearly so: its Kane energy 2|p|²/m is under 0.01 eV. The first transition at that point whose mean Kane energy is 1 eV or more lies 2.44 eV higher.", "Direct absorption that is under 1 per μm, but can still matter in a thick piece, begins at the least direct gap of 4.26 eV.", "Some polarisation reaches 1 per μm at 5.20 eV, but from 5.23 to 5.63 eV none does, and only at 5.65 eV do they all. By axis, it is first reached at 5.20 eV across c and 5.64 eV along c. In between, the strongest absorption falls back to 0.00 per μm, at 5.43 eV.", "Up to 11 eV, the mean ε₂, smoothed by 0.1 eV, has peaks of 3.5 at 8.1 eV and 6.0 at 9.6 eV.", "A weaker band lies below the main absorption, and the onset at 1 per μm may be either's.", "The remaining notes are on the crystal's structure and ground state.", "The magnetic order is undecided, since the lowest states are too close to rank with confidence. The spins lie 7.4 Å or more apart and hardly couple, so they would be paramagnetic at all but the lowest temperatures."]}, "run_times": {"this_property": ["HSE06 single point with band energies (18 atoms, 12 k-points, bands at 3 k-points, spin-polarised): 4.4 min on 16 vCPUs (Intel Xeon).", "r²SCAN+U single point with independent-particle optics, 2 runs (18 atoms, 75 k-points, spin-polarised): 52 s (1 k-point for the optics, 62 empty bands) and 14 min (137 empty bands, k·p interpolation between the k-points) on 16 vCPUs (Intel Xeon).", "Together these used 5.2 vCPU-hours."]}}